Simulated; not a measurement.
{"formula": "TiNBr", "space_group": "Pmmn", "property": "relaxed structure and formation energy", "method": {"name": "r²SCAN+rVV10", "program": "dft", "known_error": "On layered crystals in our tests, it missed measured formation enthalpies by 0.08 eV per atom and volumes by 1.9% on average. Its competing phases and elements may have used any of our builds. Put on one zero, their energies agreed within 0.13 meV per atom in nine of ten, but about one magnetic run in fifty ended in another state."}, "notes": ["A learned potential took the relaxation's first steps, and DFT finished it. No distortion of lower symmetry was looked for, except any that an order of spins or orbitals brings, so the crystal may be unstable against one.", "The hull is built from a list of measured and predicted phases of these elements, in the same method. Most of those were relaxed by a learned potential and then loosely by DFT, which in a few left the potential's cell as it was.", "In our tests the cohesive energies of 22 transition metals missed by 0.4 eV per atom on average, and a compound carries its elements' errors in proportion."], "caution": "Some of these results are doubtful; see the notes after them.", "structure": {"origin_choice": 2, "cell": {"a": 3.354, "b": 3.913, "c": 8.333}, "sites": [["Ti", "2a", 0.25, 0.25, 0.0903], ["N", "2b", 0.25, 0.75, 0.041], ["Br", "2b", 0.25, 0.75, 0.6718]], "relaxed_in": "r²SCAN+rVV10", "before_relaxation": {"source": "a measured one from the Crystallography Open Database", "space_group": "Pmmn", "origin_choice": 2, "cell": {"a": 3.349, "b": 3.927, "c": 8.332}, "sites": [["Ti", "2a", 0.25, 0.25, 0.08], ["N", "2b", 0.25, 0.75, 0.05], ["Br", "2b", 0.25, 0.75, 0.67]]}}, "values": {"formation_energy_eV_per_atom": -1.641, "energy_above_hull_meV_per_atom": 0, "cohesive_energy_eV_per_atom": 5.37, "band_gap_eV": 0.89, "gap_is_direct": true, "least_direct_gap_eV": 0.89, "density_g_per_cm3": 4.3, "volume_Å3_per_atom": 18.23, "magnetic_order": "none", "dimensions_of_bonding": 2, "is_polar": false, "nearest_neighbours_Å": {"Ti–N": 2.0, "Ti–Br": 2.6}, "neighbours": {"Ti": "4 N at 2.00 Å and 2 Br at 2.60 Å", "N": "4 Ti at 2.00 Å", "Br": "2 Ti at 2.60 Å (80° apart)"}, "shortest_distances_of_other_pairs_Å": {"Ti–Ti": 2.98}, "lowest_mixture_of_other_formulas": [{"formula": "Ti8N9", "space_group": "P-1", "share_of_atoms": 0.531, "formation_energy_eV_per_atom": -1.947, "structure_is_from": "our own calculations"}, {"formula": "TiBr4", "space_group": "C2/c", "share_of_atoms": 0.417, "formation_energy_eV_per_atom": -1.336, "structure_is_by_analogy": true}, {"formula": "N2", "space_group": "P4_2/mnm", "share_of_atoms": 0.052, "formation_energy_eV_per_atom": -0.047, "structure_is_from": "the Materials Project"}], "energy_above_that_mixture_meV_per_atom": -47}, "measured": ["Measured at an unlisted temperature: a = 3.349 Å, b = 3.927 Å and c = 8.332 Å (Juza and Heners, Zeitschrift für anorganische und allgemeine Chemie 332, 159, 1964; COD 1537489). The relaxed volume is 0.2% smaller. In the measured cell, the relaxed fractional coordinates put every atom within 0.09 Å of its measured place.", "Measured: volume 18.26 Å³/atom (diffraction)."], "notes_on_the_results": {"notes": ["Through its 4 N and 2 Br, Ti shares edges with 6 Ti, and corners with 2 Ti (Ti–N–Ti 156°).", "The strongest bonds, judged by their lengths, form layers, and the shortest contact between those is Br–Br at 3.85 Å.", "The formation energy is relative to ω-Ti (lower in r²SCAN+rVV10 than its usual form), N₂ molecules and solid Br₂.", "The TiBr₄ in the mixture lies 3 meV per atom below a measured form, which is in space group Pa-3 (COD 1535632).", "Learned potentials relaxed some other structures of this formula and put them higher, and DFT didn't calculate them. The nearest is in space group R-3m, and is estimated to lie about 65 meV per atom higher.", "The relaxed crystal is itself among the listed phases, one from the Materials Project, and the Materials Project or the COD lists a sample in its space group.", "No lower state came from starting with parallel or opposed spins.", "The band gap is direct, at Γ.", "At its size, the gap in r²SCAN+rVV10 is typically 20 to 40% too narrow, by our tests, and can be under half the real one."]}, "run_times": {"relaxation_and_ground_state": ["r²SCAN+rVV10 single point, 4 runs (6 atoms): from 3 s (120 k-points, light settings) to 7 s (384 k-points) on 4 vCPUs, summing to 20 s.", "r²SCAN+rVV10 relaxation, 2 runs (6 atoms): 8 s (336 k-points, 4 steps) and 10 s (168 k-points, 8 steps) on 4 vCPUs (Intel Xeon 6975P-C).", "r²SCAN+rVV10 single point with band energies (6 atoms, 210 k-points, bands at 219 k-points): 6 s on 16 vCPUs (AMD EPYC).", "r²SCAN+rVV10 single point with band energies (6 atoms, 210 k-points, bands at 12 k-points): 6 s on 4 vCPUs (AMD EPYC).", "Together these used 4.5 vCPU-minutes."]}}